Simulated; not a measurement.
{"formula": "C10H10N4O2", "space_group": "C2/c", "property": "band gap under pressure", "method": {"name": "r²SCAN+rVV10, from cells of slightly less and more volume with the shape and atoms relaxed, at 0 K", "program": "dft", "known_error": "In our tests of r²SCAN on nine mostly stiff crystals without moments, the gap's dE/d ln V was on average 1.0 eV from the measured one and its dE/dP 7 meV per GPa, though a soft crystal's error per GPa can be many times that."}, "notes": ["Its molecules, chains or layers are only weakly bound to one another, so the modulus, and any slope per GPa, is rough.", "The remaining notes are on the crystal's structure and ground state.", "In a crystal of molecules, the gap in r²SCAN+rVV10 was typically 35 to 45% narrower than by G₀W₀ in our tests."], "caution": "Some of these results are doubtful; see the notes after them.", "structure": {"cell": {"a": 11.029, "b": 9.47, "c": 9.722, "beta": 115.36}, "sites": [["C", "8f", 0.0245, 0.2466, 0.4482], ["C", "8f", 0.0568, 0.0237, 0.3249], ["C", "8f", 0.0849, 0.3242, 0.5958], ["C", "8f", 0.2004, 0.0625, 0.5661], ["C", "8f", 0.2239, 0.065, 0.0182], ["H", "8f", 0.0286, 0.4207, 0.5865], ["H", "8f", 0.0819, 0.2565, 0.6857], ["H", "8f", 0.1903, 0.3492, 0.6285], ["H", "8f", 0.2014, 0.3572, 0.919], ["H", "8f", 0.2478, 0.1157, 0.674], ["O", "8f", 0.0767, 0.2802, 0.161], ["N", "8f", 0.0928, 0.1209, 0.443], ["N", "8f", 0.1344, 0.0885, 0.8697]], "relaxed_in": "r²SCAN+rVV10", "starting_structure": "a measured one from the Crystallography Open Database"}, "values": {"gap_slope_with_pressure_meV_per_GPa": -101, "gap_slope_with_log_volume_eV": 1.09, "least_direct_gap_slope_with_log_volume_eV": 0.95, "hydrostatic_bulk_modulus_GPa": 10.8}, "ground_state": {"method": "r²SCAN+rVV10", "program": "dft", "energy_above_hull_meV_per_atom": 230, "band_gap_eV": 2.92, "magnetic_order": "none"}, "notes_on_the_results": {"notes": ["With 2% less and more volume (steps of 0.02 in ln V), and the shape and atoms relaxed, the pressure changes by +0.24 and −0.19 GPa, which is a bulk modulus of 10.8 GPa. Each 1% of volume changes a by 0.58%, b by 0.34% and c by 0.30%, and the angles too.", "The r²SCAN+rVV10 gap changes by −22 meV when squeezed and by +22 meV when stretched, so dE/d ln V is 1.09 eV and dE/dP is −101.0 meV per GPa.", "The least direct gap changes by −20 meV when squeezed and by +18 meV when stretched, so its dE/d ln V is 0.95 eV and its dE/dP is −87.4 meV per GPa.", "A slope of under 1 eV in the volume is within the method's error, so even its sign is unsure.", "The remaining notes are on the crystal's structure and ground state.", "Its volume ends 11% smaller and its cell's a ends 8% shorter than in the measured structure from which it began. The calculation leaves out thermal and zero-point expansion."]}, "run_times": {"this_property": ["r²SCAN+rVV10 relaxation in a fixed cell, 9 runs (52 atoms, 100 k-points): from 20 s (1 step) to 1.9 min (11 steps) on 16 vCPUs (Intel Xeon), summing to 9.3 min.", "r²SCAN+rVV10 single point with band energies, 3 runs (52 atoms, bands at 55 k-points): from 14 s (30 k-points) to 29 s (18 k-points) on 16 vCPUs (Intel Xeon), summing to 59 s.", "Together these used 2.7 vCPU-hours."]}}